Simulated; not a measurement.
{"formula": "Na3LiMn2O6", "space_group": "C2/m", "property": "orbital make-up of the electronic states", "method": {"name": "r²SCAN+U (U = 1.7 eV on Mn), with Löwdin's projections of the states", "program": "our DFT code", "known_error": "In our tests on eleven compounds of Cr to Ni, VASP's U, which acts on other orbitals than our DFT code's, gave the d states 1 to 9 points more of the valence edge, in one made the lowest empty state another band's, and moved the d states' centre up by up to 0.4 eV and the anion's p down by up to 0.6 in the five where those were compared, while another choice of orbitals often changes a share by 10 to 60% of itself."}, "notes": ["Our DFT code projects the states on free atoms' orbitals, made orthogonal by Löwdin's method, and our own script averages over energy, so counts and shares are approximate.", "A shell's centre is the mean energy of the middle 80% of its filled states, over all its element's atoms, and its marks are the means around their 10% and 90% points. Its count includes its share of the bonds, so a formally empty shell has one too.", "What a shell has below the lowest energy that is counted, as in the 2s bands of N, O and F, is left out, so its count can be short.", "Energies are from the valence-band top, and states are counted down to −12 eV. A shell may have gaps between its marks, so its centre is a mean and needn't be a level. Weight in a distant band can pull a mark far out, and the centre too.", "The U lowers the filled states of the shell that it acts on and raises the empty ones, so these figures depend on its size.", "The shares of the highest filled and the lowest empty state are means over any states that are degenerate with them. Those within 0.3 eV can differ, since a flatter band nearby can outweigh that state.", "The rest of the states lies in shells that aren't named, such as most elements' outer s, or in no orbital, as between the atoms. Most metals' empty p shells aren't projected on, so their neighbours' counts and shares take in part of that weight.", "The remaining notes are on the crystal's structure and ground state.", "In our tests on oxides, the gap in r²SCAN with a U missed measured ones by 0.5 eV on average, and was about as often too wide as too narrow.", "r²SCAN+U can choose the wrong magnetic order, or give one to a crystal that really has none."], "caution": "The crystal's structure or ground state is in some doubt; see the notes after the results.", "structure": {"cell": {"a": 5.06, "b": 8.767, "c": 5.524, "beta": 107.86}, "sites": [["Na", "2a", 0, 0, 0], ["Na", "4g", 0, 0.3418, 0], ["Li", "2d", 0, 0.5, 0.5], ["Mn", "4h", 0, 0.1671, 0.5], ["O", "4i", 0.2075, 0, 0.6962], ["O", "8j", 0.2458, 0.3202, 0.6974]], "relaxed_in": "r²SCAN+U (U = 1.7 eV on Mn)", "starting_structure": "a calculated one from the Alexandria database"}, "values": {"filled_shells": {"Mn 3d": {"electrons_per_atom": 4.8, "centre_eV": -3.51, "lower_mark_eV": -5.3, "upper_mark_eV": -1.0}, "O 2p": {"electrons_per_atom": 5.1, "centre_eV": -2.17, "lower_mark_eV": -4.4, "upper_mark_eV": -0.5}}, "shares_within_0.3_eV_of_the_valence_band_top_percent": {"O 2p": 82, "Mn 3d": 16, "the rest": 2}, "shares_within_0.3_eV_of_the_conduction_band_bottom_percent": {"Mn 3d": 53, "O 2p": 37, "the rest": 10}, "shares_of_the_highest_filled_state_percent": {"O 2p": 74, "Mn 3d": 24, "the rest": 2}, "shares_of_the_lowest_empty_state_percent": {"Mn 3d": 54, "O 2p": 32, "the rest": 13}, "other_spins_edge_below_the_valence_band_top_eV": 0.34, "other_spins_edge_above_the_conduction_band_bottom_eV": 0.93, "top_and_bottom_have_opposite_spins": false}, "ground_state": {"method": "r²SCAN+U", "program": "our DFT code", "energy_above_hull_meV_per_atom": 0, "magnetic_order": "ferromagnetic", "kind_of_order_is_decided_in_this_method": false}, "notes_on_the_results": {"notes": ["The remaining notes are on the crystal's structure and ground state.", "The magnetic order is undecided, since the lowest states are too close to rank with confidence.", "The gap depends on the order: in r²SCAN+U and on the same k-points, another state, with opposed spins and no net moment, has a gap that is 0.18 eV wider."]}, "run_times": {"this_property": ["Our DFT code, r²SCAN+U single point with density of states (12 atoms, 180 k-points, 1,859-point k-mesh for the density of states, spin-polarised): 31 s on 16 vCPUs (AMD EPYC)."]}}